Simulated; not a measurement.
{"formula": "K2AuBi", "space_group": "Cmcm", "property": "electronic permittivity and Born charges", "method": {"name": "HSE06 perturbation theory, with the ions held, on the structure from r²SCAN+rVV10", "program": "dft", "known_error": "In our tests of HSE06 on 19 crystals without moments, the electronic permittivity was typically 2% from the measured one, and at worst 35% too low."}, "notes": ["The indices and the reflectance, at normal incidence, hold well below the gap and above the vibrations, and the polarisability is by Clausius and Mossotti's relation. A single permittivity is a mean over directions, and the single index and the reflectance follow from the mean electronic permittivity. The principal indices are listed lowest first, and the birefringence is their spread.", "Tensors have x along a and y in the plane of a and b, and a Born tensor is that of the atom at its site's listed position, with a row for each direction of the field.", "The structure's stability wasn't tested in HSE06.", "The values leave out spin–orbit coupling.", "The remaining notes are on the crystal's structure and ground state.", "With spin–orbit coupling a gap in r²SCAN+rVV10 is usually too narrow, so it needn't be nearer the real one than the gap without."], "caution": "Some of these results are doubtful; see the notes after them.", "values": {"electronic_permittivity": 7.78, "refractive_index": 2.79, "principal_refractive_indices": [2.283, 2.974, 3.048], "birefringence": 0.765, "reflectance_below_the_gap": 0.223, "electronic_polarisability_Å3_per_formula_unit": 22.7, "electronic_permittivity_tensor": [[5.21, 0, 0], [0, 8.85, 0], [0, 0, 9.29]], "born_charges_e": [{"site": "K", "mean": 1.09, "tensor": [[1.12, 0.04, 0], [0.27, 1.11, 0], [0, 0, 1.04]]}, {"site": "Au", "mean": 0.05, "tensor": [[-0.94, 0, 0], [0, 0.75, -0.75], [0, -2.0, 0.35]]}, {"site": "Bi", "mean": -2.24, "tensor": [[-1.31, 0, 0], [0, -2.97, 0], [0, 0, -2.43]]}]}, "structure": {"cell": {"a": 10.576, "b": 7.872, "c": 6.583}, "sites": [["K", "8g", 0.1702, 0.3214, 0.25], ["Au", "4a", 0, 0, 0], ["Bi", "4c", 0, 0.721, 0.25]], "relaxed_in": "r²SCAN+rVV10", "starting_structure": "a calculated one from the Materials Project"}, "ground_state": {"method": "r²SCAN+rVV10", "program": "dft", "energy_above_hull_meV_per_atom": 0, "magnetic_order": "none"}, "notes_on_the_results": {"notes": ["Where the gap without exact exchange is narrow or closed, as it is here, HSE06's electronic permittivity can be far off.", "The remaining notes are on the crystal's structure and ground state.", "Spin–orbit coupling narrows the gap in r²SCAN+rVV10 little, if at all. In our tests on such compounds of Pb, Bi or Po, that gap was typically 20 to 30% narrower than HSE06's, which may itself be too wide."]}, "run_times": {"this_property": ["HSE06 single point (8 atoms, 36 k-points): 19 s on 16 vCPUs (AMD EPYC).", "HSE06 DFPT permittivity and Born charges with their ground state (8 atoms, 36 k-points, further k-points of its own for the field's response): 4.7 min on 32 vCPUs (AMD EPYC).", "Together these used 2.6 vCPU-hours."]}}